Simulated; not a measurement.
{"formula": "MgO", "space_group": "Fm-3m", "property": "point defect", "of": {"defect": "S on O's site"}, "method": {"name": "DD-RSH-CAM supercell at one k-point, with the atoms relaxed from where r²SCAN left them after a search in PBEsol, and corrected for its size, with r²SCAN's changes of energy in a larger supercell of 160 atoms", "program": "VASP 6.6.1, with our DFT code for the band gap and the permittivities, and pydefect 0.10.1 for the correction", "known_error": "This sort of defect wasn't checked systematically, but donors' levels deeper than 0.1 eV were 0.4 eV from measured ones on average, and anion vacancies' 0.2 eV; those tests had no larger supercell and no relaxation in the hybrid."}, "notes": ["No charge more positive than +4 was calculated, though it may reach one, so a level may be missing. An electron that might trap itself beside it wasn't sought. Only the nearest neighbours are listed, so longer bonds may be left out.", "In our tests on nine oxides of Zn, Cd or main-group metals, DD-RSH-CAM's gap was always wider than the measured one, by 0.7 eV on average. So this gap may be too wide, and levels may lie nearer one edge or both than is given.", "The remaining notes are on the crystal's structure and ground state.", "The gap in r²SCAN is typically 20 to 30% too narrow, by our tests."], "caution": "The crystal's structure or ground state is in some doubt; see the notes after the results.", "values": {"host_band_gap_eV": 8.57, "stable_charges": [4, 0], "further_charges_may_be_stable": true, "transition_levels": [{"charges": "+4/0", "above_valence_band_eV": 1.96, "below_conduction_band_eV": 6.61}]}, "structure": {"cell": {"a": 4.204}, "sites": [["Mg", "4a", 0, 0, 0], ["O", "4b", 0.5, 0.5, 0.5]], "relaxed_in": "r²SCAN", "starting_structure": "a measured one from the Crystallography Open Database"}, "ground_state": {"method": "r²SCAN", "program": "our DFT code", "energy_above_hull_meV_per_atom": 0, "magnetic_order": "none"}, "notes_on_the_results": {"notes": ["Charges from +4 to −2 were calculated, in a supercell of 78 atoms whose images lie 9.9 Å apart. There, at one mean-value k-point, away from Γ, VASP relaxed 21 defect structures with PBEsol, and then, with r²SCAN, the best at each charge that the defect held. A relaxation stops, often at its first step in the second functional, once it is predicted to gain under 4 meV more in the first or 8 meV in the second, and that gain is counted. One that runs out of steps may have up to 50 meV left. The size correction (after Kumagai and Oba) uses a static permittivity of 9.8.", "VASP then relaxed the perfect cell and six of the defect's structures in DD-RSH-CAM, on the same lattice. The perfect cell's atoms hardly moved. The valence-band top is the perfect cell's highest level, moved by r²SCAN's step from its k-point to the true top, and the gap of 8.6 eV is DD-RSH-CAM's by our DFT code. DD-RSH-CAM's share of exact exchange falls from 100% at short range to 33% at long range, which is the inverse of the crystal's electronic permittivity, and is half way between at 0.3 Å.", "With r²SCAN, VASP also relaxed the states that are stable or nearly so in a larger supercell, of 160 atoms whose images lie 12.6 Å apart, and corrected them likewise. That changed their energies by −0.05 eV at +1 and −0.04 eV at 0. DD-RSH-CAM wasn't run in that cell, and its energies at those charges are given the same changes.", "As the Fermi level rises through the gap, the defect's charge goes from +4 to 0. (+4/0) lies 1.96 eV above the valence-band top and 6.61 eV below the conduction-band bottom. It takes more than one electron at once (negative U), and there the charge +3 lies 1.30 eV higher, +2 lies 1.30 eV higher and +1 lies 0.21 eV higher. No negative state was found to be stable in the gap.", "Counting from the valence-band top, the study from r²SCAN's energies, in HSE06's gap of 6.5 eV, has (+1/0) at 1.17 eV. That puts (+1/0) 5.38 eV below HSE06's conduction-band bottom. That study's energy at a charge of +1 isn't plain r²SCAN's, whose self-interaction tends to spread a carrier. The trapped hole's energy is taken from its orbital, as calculated in the same structure without that carrier.", "At a charge of 0, it has 6 Mg at 2.29 Å, where O had 6 Mg at 2.10 Å. At a charge of +4, it has 2 O at 1.57 Å and 1 Mg at 2.21 Å, where O had 6 Mg at 2.10 Å, and lies 1.6 Å off the site, and one Mg atom has moved 1.2 Å away from the defect's site.", "The defect's own relaxation in DD-RSH-CAM gained 4.59 eV at +4, 0.32 eV at +3, 0.33 eV at +2, 0.02 eV at +1 and 0.01 eV at 0. With self-interaction taken out, the study in r²SCAN traps a hole 1.17 eV from the valence-band top, at a charge of +1. Methods can differ by half an eV or more on such a carrier, even on one structure.", "The following capture's numbers are only for information, and aren't settled, since one of its two states isn't counted as stable. At a charge of +1 the defect can capture an electron from the conduction-band bottom, which frees 6.82 eV. The atoms then move, by 1.2 amu^½ Å in mass-weighted distance, and give 1.11 eV to phonons, so the emission peaks at 5.71 eV. Of that relaxation, 0.50 eV is the correction for the cell's size, mostly for the ions' polarisation beyond it. The motion and its forces are only those within the cell. By the forces that set off that motion, the phonons' mean energy is 74 meV, and so the Huang–Rhys factor is 15. That makes the band 0.68 eV wide at half its height in the cold, and 0.71 eV at 300 K. The two states' parabolas cross 7.4 eV up, which is the classical barrier to capture without light. Any error in DD-RSH-CAM's gap passes into these energies. This capture is at the level (+1/0), 1.75 eV above the valence-band top and 6.82 eV below the conduction-band bottom. That isn't among the levels above, since the state at a charge of +1 misses being stable by 0.21 eV where it comes nearest. In that state, with one unpaired electron and 53% of the atoms' spin on one S, it has 6 Mg at 2.33 Å, where O had 6 Mg at 2.10 Å.", "The remaining notes are on the crystal's structure and ground state.", "Learned potentials relaxed some other structures of this formula and put them higher, and DFT didn't calculate them, so one may still be lower."]}, "run_times": {"this_property": ["Our DFT code, r²SCAN DFPT permittivity and Born charges with their ground state (2 atoms, 8×8×8 k-mesh, 8×8×8 k-mesh for the density and further k-points of its own for the field's response): 7 s on 4 vCPUs (Intel Xeon).", "Our DFT code, RPA@r²SCAN dielectric matrix at one q-point with its ground state (2 atoms, 3×3×3 k-mesh, 167 empty bands, 150 eV screening cutoff): 1 s on 4 vCPUs (Intel Xeon).", "Our DFT code, DD-RSH-CAM single point (2 atoms, 7×7×7 k-mesh): 2 s on 16 vCPUs (Intel Xeon).", "Our DFT code, r²SCAN single point (2 atoms, 8×8×8 k-mesh): 4 s on 4 vCPUs (Intel Xeon).", "Our DFT code, HSE06 single point (2 atoms, 7×7×7 k-mesh): 2 s on 16 vCPUs (Intel Xeon).", "Our DFT code, r²SCAN single point with band energies (2 atoms, 10×10×10 k-mesh, bands at 4 k-points): 6 s on 4 vCPUs (Intel Xeon).", "Our DFT code, r²SCAN DFPT Γ-point phonons, permittivity and Born charges with their ground state (2 atoms, 8×8×8 k-mesh, 8×8×8 k-mesh for the density and further k-points of its own for the field's response): 7 s on 4 vCPUs (Intel Xeon).", "pydefect, finite-size charge corrections, 37 runs: 2 to 5 s each on 4 vCPUs, summing to 97 s.", "Its runs, timed or not, include those on the perfect crystal, and the semilocal search for the defect's structures."]}}